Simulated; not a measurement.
{"formula": "YbZn2As2", "space_group": "P-3m1", "property": "surface energy and work function", "of": {"face": "(0 0 0 1)", "termination": "Zn, with As at 0.75 Å beneath it as cut"}, "method": {"name": "r²SCAN on a slab", "program": "dft", "known_error": "In our r²SCAN tests, work functions were 0.2 eV too low on average and up to 0.7 (37 faces of 16 crystals), and five elements' mean surface energies within 21% of measurement; compounds' are untested."}, "notes": ["The surface stress is rough: in our test on one face of a metal, it went from 0.8 to 1.9 N/m with the mesh and the thickness.", "The cut breaks 13.4 Zn–As (2.59 Å) bonds per nm², besides 20.1 Zn–Zn (3.02 Å) contacts, for the two new faces together.", "The slab is bare and stoichiometric. A learned potential (PET-OMat) chose its cut and starting positions, from which r²SCAN relaxed it. A reconstruction may have been missed, and no other thickness was tried.", "The values leave out spin–orbit coupling.", "The remaining notes are on the crystal's structure and ground state.", "r²SCAN binds trivalent Yb too weakly, by about 0.6 eV for each Yb atom beyond its usual error, and divalent YbCl₂ by 0.4, in our tests against measurement."], "caution": "The crystal's structure or ground state is in some doubt; see the notes after the results.", "values": {"surface_energy_J_per_m2": 0.53, "work_function_eV": 3.62, "tensile_surface_stress_averaged_over_directions_N_per_m": 0.6, "outer_atoms_move_out_from_slab_middle_A": {"Zn": -0.28}}, "structure": {"cell": {"a": 4.155, "c": 6.818}, "sites": [["Yb", "1a", 0, 0, 0], ["Zn", "2d", "1/3", "2/3", 0.365], ["As", "2d", "1/3", "2/3", 0.7444]], "relaxed_in": "r²SCAN", "starting_structure": "a calculated one from the Materials Project", "slab": {"atoms": 15, "thickness_A": 20.5, "surface_cell": {"a": 4.15, "b": 4.15, "gamma": 120.0}}}, "ground_state": {"method": "r²SCAN", "program": "dft", "energy_above_hull_meV_per_atom": 0, "magnetic_order": "none"}, "notes_on_the_results": {"notes": ["The remaining notes are on the crystal's structure and ground state.", "r²SCAN puts ytterbium's filled 4f states too high, which often closes a gap. In that functional the crystal's electrons nearly fill whole bands, so the real one may well be a semiconductor.", "Spin–orbit coupling takes the ground state's density of states at the Fermi level from 0.14 to 1.52 per eV per atom. So large a change may come from a sharp peak, and is then unreliable."]}, "run_times": {"this_property": ["The learned potential PET-OMat, first guess at the structure, which DFT may not use (5 atoms): 8 s on 4 vCPUs (AMD EPYC).", "The learned potential PET-OMat, screening and relaxations of candidate slabs, 3 runs (at most 112 atoms): from 25 s (1 face) to 2.2 min (12 faces) on 16 vCPUs, summing to 3.4 min.", "r²SCAN relaxation in a fixed cell, 5 runs (cell with vacuum): from 7 s (15 atoms, 81 k-points, 5 steps) to 5.6 min (40 atoms, 25 k-points, 11 steps) on 16 vCPUs, summing to 9.7 min.", "r²SCAN single point, 7 runs: from 7 s (15 atoms, 169 k-points, cell with vacuum) to 5.2 min (40 atoms, 49 k-points, cell with vacuum) on 16 vCPUs, summing to 8.9 min.", "r²SCAN single point, 2 runs (5 atoms): 20 s (1,690 k-points) and 88 s (1,976 k-points) on 4 vCPUs (Intel Xeon).", "Together these used 6.0 vCPU-hours.", "These runs were for 5 cuts of its faces together."]}}